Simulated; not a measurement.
{"fragment": "CH2CH2I", "formula": "C2H4I", "covered_by": "I*, 5 in the cell, or 5.0 a nm²", "face": "Rh(111)", "about": "Part of a network of reactions for the thermal atomic layer deposition of Rh on itself. The slab was cut from the crystal at rev-vdW-DF2's lattice (a = 3.811 Å), and is 6.6 Å thick, with its lowest 50% of atoms held. In rev-vdW-DF2's tests of this slab with Cl, CO and an adatom, a finer k-mesh than the energies' moved an energy of adsorption by up to 0.01 eV (0.6%), a wider cell (where the site was the same) by 0.04 eV (2.1%), and more held layers by 0.06 eV (3.0%), where the percentages are of those energies' mean size. The clean slab has no moment in rev-vdW-DF2, but r²SCAN+rVV10 has a magnetic state that is 3 meV an atom lower, which isn't used.", "method": "Plane-wave PAW DFT in our DFT code. rev-vdW-DF2 made the structures and vibrations, from starts that learned potentials proposed, and r²SCAN+rVV10, optB88-vdW and RPBE are single points on those structures. optB88-vdW is close kin to rev-vdW-DF2, so their agreement shows little. RPBE has no dispersion, so it binds large fragments too weakly, to the slab and to each other. A star marks what is adsorbed. Energies are electronic, with no zero-point energy unless they say so. PET-MAD ran with D3 dispersion. The slab is Rh64, with its lowest 32 atoms held, in a cell of 1.01 nm² by 25 Å, with a dipole correction. Its k-mesh is 2×2 shifted for structures and 3×3 shifted for energies, which are extrapolated from a Gaussian smearing of 0.2 eV. Each energy had a search for lower electronic states. rev-vdW-DF2's also tested for a magnet, and the other methods have spin only where it found one. In a bond or a structure the slab's atoms are marked (s) and the layer's (l), and z is from the slab's highest atom under the layer alone. Atoms count as bonded within 1.22 times the sum of their covalent radii plus 0.1 Å, and hollows of different stacking aren't told apart. Wavenumbers are with the slab held still, so by the reduced mass the stretch of a bond to one of its atoms is too low, by up to about half where that atom is much the lighter. The layer is held still too, so the stretch of a heavy atom's bond to one of its light atoms can be several times too low. The layer's copies are spectators, and whatever the equation names is added to them. Every structure has that same count, which stay whole on the slab but are arranged anew, and its energy is taken against the layer alone, as its own search arranged it, which needn't be the lowest way. What is added can squeeze the spectators into the rest of a small cell, which can cost more than on a wide face at this coverage. Only a metal atom that is added, bare or in a complex, may bond to spectators, and not if one of its ligands is their like. Any other bond to one counts as another species, and so as another step. Whether such a layer would form, or last at a process's temperature, isn't tested here.", "the_layer_alone_in_rev-vdW-DF2": {"copies_by_their_bonds": {"I to 3 Rh": 4, "I to 2 Rh": 1}}, "known_errors": ["Against 9 binding energies of H, O and small molecules on Ru, Rh and Ir, derived from measurements, the mean absolute error was 0.33 eV (29% of the mean size) in rev-vdW-DF2, 0.49 (43%) in r²SCAN+rVV10, 0.33 (29%) in optB88-vdW and 0.29 (25%) in RPBE. In rev-vdW-DF2, all of them were too strong. RPBE's error is mostly that of NH₃ and two alkanes, which it binds too weakly or not at all. In rev-vdW-DF2, 7 differences between them of over 0.2 eV (0.61 on average) were 25% off, and 100% had the right sign. So rev-vdW-DF2 missed our pass mark (0.2 eV and 25%, with differences under 50% off and 85% right in sign). Trends between faces are barely tested. No measured case had a halogen, a precursor or a large ligand, or was on Mo or a compound.", "That check is of clean faces. Among spectators only two values were checked, water's binding among O on Ru and CO's barrier to burning among O on Rh (with 0.44 of a layer, against the measured 0.5), and the mean absolute error was 0.18 eV (20% of the mean size) in rev-vdW-DF2, 0.33 (37%) in r²SCAN+rVV10, 0.18 (21%) in optB88-vdW and 0.27 (30%) in RPBE. These are too few for a pass.", "A lower arrangement may exist. A fragment that is no step's reactant has seldom had such a start.", "Of 161 random states and tops on covered faces, a search twice as long from another seed found one lower by over 0.1 eV for 29 (18%), by 1.12 eV at most, and only a higher one for 25. It found one for 1 of the 2 that had none.", "In 14 random cases with no spin in the narrower cells, VASP's r²SCAN+rVV10 gave the saddles' heights over their two ends within 0.008 eV of this program's on average (1.0% of their mean size), and 0.04 eV at worst."], "search": "The learned potential PET-MAD relaxed 72 starts, and then 32 changes to the lowest. Some were set aside, as it broke up (26 starts); it bonded to a spectator (8 starts). Another learned potential relaxed the lowest again. DFT relaxed 5 of the proposed structures.", "reaction": "2 CH4(g) + HI(g) → CH2CH2I* + 2.5 H2(g)", "its_energy_eV": {"covered": {"rev-vdW-DF2": 1.63, "r²SCAN+rVV10": 1.68, "optB88-vdW": 1.57, "RPBE": 3.43, "range": "1.86 eV, 90% of their mean size (0.11 eV without RPBE)", "signs": "agree"}}, "in_rev-vdW-DF2": {"bonded": "C to 1 Rh; I to 1 Rh", "bonds_to_the_slab_Å": {"C1–Rh(s)": [2.13], "I7–Rh(s)": [2.64]}, "own_bonds_Å": {"C1–H2": 1.1, "C1–H3": 1.1, "C1–C4": 1.49, "C4–H5": 1.1, "C4–H6": 1.09, "C4–I7": 2.25}, "bader_charge_e": -0.03, "bader_charges_e": {"C1": -0.12, "H2": 0.02, "H3": 0.0, "C4": -0.12, "H5": 0.03, "H6": 0.04, "I7": 0.13}, "work_function_eV": {"the_layer_alone": 4.5, "with_it": 4.25}, "wavenumbers_cm-1": "51 66 101 143 198 274 341 483 565 761 961 1018 1041 1110 1197 1376 1399 2939 2969 3008 3052", "to_the_nearest_spectators_Å": ["H2–I(l) 2.80", "I7–I(l) 3.80", "I7–I(l) 3.82"], "structure_Å": "C1 0.00 0.00 2.24; H2 -1.10 0.03 2.32; H3 0.39 1.00 2.45; C4 0.48 -1.00 3.24; H5 0.90 -0.55 4.15; H6 -0.26 -1.77 3.48; I7 2.21 -2.29 2.60; Rh(s) 0.28 -0.21 0.14; Rh(s) 1.67 -2.53 0.02; I(l) -3.89 -0.18 2.35; I(l) -1.07 -4.16 2.16; I(l) 5.78 -3.58 2.17"}, "notes": ["On the clean face it relaxed to C2H4* + I*."], "doubts": ["Some of these results are doubtful; see the notes after them."], "notes_on_the_results": {"doubts": ["In rev-vdW-DF2 3 of 5 starts of CH2CH2I* didn't stay as they were. The lowest of those became C2H4* + I*, 0.77 eV below the given state, which may be short-lived."]}, "run_times": ["a search for a fragment's layers with the learned potential PET-MAD (74 atoms): 710 s on 16 vCPUs (AMD EPYC).", "anneals by molecular dynamics, and relaxations with a learned potential, and not DFT (69 atoms): 116 s on one shared H100.", "relaxations with a learned potential, and not DFT, 2 runs (69 to 76 atoms): 1 s each on one shared H100.", "rev-vdW-DF2 relaxation of a slab in our DFT code, 9 runs (69 to 76 atoms): 35 to 795 s each on 16 vCPUs (AMD EPYC).", "rev-vdW-DF2 single point on a slab in our DFT code, with a search for lower electronic states, 4 runs (69 to 76 atoms): 20 to 567 s each on 16 vCPUs (AMD EPYC, Intel Xeon).", "a search for a fragment's poses with the learned potential PET-MAD (71 atoms): 422 s on 16 vCPUs (AMD EPYC).", "a search for a fragment's poses among spectators with the learned potential PET-MAD (76 atoms): 537 s on 16 vCPUs (Intel Xeon).", "r²SCAN+rVV10 single point on a slab in our DFT code, with a search for lower electronic states, 2 runs (69 to 76 atoms): 132 to 225 s each on 16 vCPUs (AMD EPYC, Intel Xeon).", "optB88-vdW single point on a slab in our DFT code, with a search for lower electronic states, 2 runs (69 to 76 atoms): 45 to 69 s each on 16 vCPUs (AMD EPYC, Intel Xeon).", "RPBE single point on a slab in our DFT code, with a search for lower electronic states, 2 runs (69 to 76 atoms): 37 to 59 s each on 16 vCPUs (AMD EPYC).", "rev-vdW-DF2 force constants of an adsorbate by finite differences in our DFT code, 2 runs (76 atoms): 536 to 798 s each on 16 vCPUs (Intel Xeon)."]}